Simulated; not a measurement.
{"film": "amorphous In–Ga–Zn oxide (In:Ga:Zn = 3:1:1)", "defect": "an oxygen vacancy", "method": "Plane-wave PAW DFT in VASP 6.6.1, with the potentials In_d, Ga_d_GW, Zn, O and H, at 450 eV, in a periodic amorphous cell of about 72 metal atoms, made self-consistent at the one k-point (¼, ¼, ¼). Each run begins with a rough one in PBEsol, which in a charged cell gives a BRMIX warning, as it starts from neutral atoms. Every run is a single point at a structure that r²SCAN relaxed in our DFT code, in a cell that a learned potential had quenched. A defect's structure is a minimum from a search about one site. It needn't be the lowest there, nor its charge the stable one. The cell has one defect for about 100 O, and a uniform background cancels any charge. Its O are matched to the perfect film's by the least movement, which also names any vacant site, and a distance from the defect is from the nearest of that site and its H. r²SCAN and LAK are meta-GGAs, and HSE06 is a screened hybrid. A quadrupole coupling, as NMR sees it, is C_Q = eQV_zz/h, where V_zz is the largest principal value in size of the electric field gradient at the nucleus, with the atoms at rest and no spin. η is that tensor's asymmetry, from 0 to 1, and near 1 the sign of C_Q means little. Q is 2.85783 for ²H, −25.58 for ¹⁷O, 772 for ¹¹⁵In, 107 for ⁷¹Ga and 122 for ⁶⁷Zn, in mb (Pyykkö, Mol. Phys. 116, 1328, 2018), the last good to 8%. The cores are frozen, so their polarisation is left out. The atoms described are any H, any hydroxyl's O, the nearest metal to any H on metal and, where electrons are trapped, the nearby metal or pair of metals whose spheres gain most s electrons in r²SCAN. Beside an H, those must also match the metals that hold the electrons in our DFT code. If that leaves no O or no metal, the most changed one is added, which is that within 4 Å whose 1s level the defect moves most, up or down. In, Ga and Zn count as bonded to O within 2.65, 2.35 and 2.5 Å, and to H within 2.45, 2.2 and 2.25, and H to O within 1.3.", "film's_making": "The film is modelled by 8 cubic, periodic and stoichiometric cells of 168 atoms, with no surface and no hydrogen of their own. A learned potential cooled each from a melt, at 10 K/ps from 1,900 to 700 K, at no pressure. r²SCAN relaxed the cells to zero pressure, though a cube keeps a shear stress of about 1 GPa, and aged them: it put a vacancy (neutral, and +2) or a proton at each O, or a hydride beside each metal atom, relaxed, undid that and relaxed again, and kept any form that was over 0.04 eV lower with no O–O or metal–metal bond. A wider search can still find lower ones. A sputtered or ALD film isn't made so, and its structure may differ.", "known_errors": "Against PySCF's r²SCAN with all electrons in 11 small molecules, the gradients at In, Ga and Zn were on average 10 to 12% too small with the usual potentials, and 2 to 4% with semicore ones, which free the next s and p shells. With either they were about 4% too small at O, and 3% too large at H. In four cells of amorphous InGaZnO₄, semicore potentials raised In's by 10%, Ga's by 9% and Zn's by 4%. No value here is corrected for that. In five defects' cells with the usual potentials, a cutoff of 600 eV or four k-points moved an element's in r²SCAN by under 1% on average. No larger cell was tried, and no second code has repeated a film.", "lab_check": "Against seven measured couplings of Zn, Ga and O in crystalline oxides and hydroxides, r²SCAN's median miss was 20%, which misses our bar of 15%, LAK's 20% and HSE06's 18%. r²SCAN's were 20 to 26% too small at three Ga, 43% at the one Zn, and up to 17% too large at three O. With semicore potentials, which we tried afterwards, its median miss was 18%. We found none at In or H, or in a film.", "series": "Quadrupole couplings: oxygen vacancies in amorphous In–Ga–Zn oxide (In:Ga:Zn = 3:1:1)", "cell": {"name": "cell 3, site 71", "atoms_with_no_defect": "In42 Ga14 Zn14 O98", "side_Å": 13.0, "film's_density_g/cm³": 6.27}, "charge": "+2", "metals_about_the_vacant_site_in_the_perfect_film": "In2GaZn", "atoms_within_4_Å_of_the_defect_or_described_below,_by_their_numbers_in_this_cell,_xyz_in_Å": "the vacant site: 0.00 0.00 0.00; Zn 60: -0.87 -1.87 0.08; O 143: -1.41 -0.67 1.47; O 158: -0.45 -1.38 -1.80; In 30: 2.25 0.38 1.00; In 23: -1.02 1.42 1.81; Ga 48: -0.84 0.19 -2.58; O 96: 0.95 1.05 2.47; O 150: -0.67 2.88 0.22; O 108: -2.31 0.95 -1.80; O 102: 2.91 -0.58 -0.90; O 164: 2.15 -1.69 1.61; O 112: 2.35 2.16 -0.06; O 165: 0.41 -3.24 -0.23; O 87: 0.70 1.16 -2.99; O 127: -2.97 1.48 0.79; In 7: -3.51 -0.23 -0.35; O 81: -2.88 -2.19 -0.40; In 5: 2.53 -2.69 -0.24; In 32: 0.95 3.62 -0.86; In 6: 3.15 1.27 -1.88; Ga 44: -2.21 -1.72 2.81", "about_this_form": ["The film doesn't go back once this defect is undone, so its changes include a lasting rearrangement."], "nuclei": [{"nucleus": "¹⁷O of atom 108", "is": "the most changed O within 4 Å", "neighbours_(and_how_many_O_each_metal_has)": "Ga at 1.83 Å (4 O), Zn at 2.02 Å (4 O), In at 2.22 Å (5 O), In at 2.41 Å (6 O)", "from_the_defect_Å": 3.08, "in_the_perfect_film": "Ga at 1.84 Å (4 O), Zn at 1.97 Å (4 O), In at 2.21 Å (6 O)", "moved_from_there_Å": 0.34, "in_the_perfect_film_in_r²SCAN": {"C_Q_MHz": 4.42, "η": 0.81}, "C_Q_MHz": {"r²SCAN": -3.76, "LAK": -3.54, "HSE06": -3.92}, "η": {"r²SCAN": 0.59, "LAK": 0.58, "HSE06": 0.58}}, {"nucleus": "¹¹⁵In of atom 30", "is": "the most changed metal within 4 Å", "neighbours": "O at 2.07, 2.07, 2.12, 2.16 and 2.23 Å; nearest metal In at 3.07 Å", "from_the_defect_Å": 2.5, "in_the_perfect_film": "O at 2.09, 2.10, 2.17, 2.20, 2.23 and 2.31 Å; nearest metal In at 3.14 Å", "moved_from_there_Å": 0.33, "in_the_perfect_film_in_r²SCAN": {"C_Q_MHz": 83, "η": 0.82}, "C_Q_MHz": {"r²SCAN": 245, "LAK": 242, "HSE06": 259}, "η": {"r²SCAN": 0.19, "LAK": 0.2, "HSE06": 0.18}}], "other_atoms_within_4_Å": {"columns": "the atom (and its neighbours), its distance from the defect in Å, C_Q in MHz in the perfect film in r²SCAN, the same here in r²SCAN, LAK and HSE06, and η here in r²SCAN", "rows": ["Zn 60 (4 O) 2.07 -30.4 -26.0 -26.4 -27.4 0.93", "O 143 (InGaZn, was In2GaZn) 2.15 -2.64 4.84 4.56 5.00 0.24", "O 158 (InGaZn, was InGa2) 2.32 5.07 4.74 4.38 4.96 0.76", "In 23 (5 O, was 6 O) 2.52 99 118 116 122 0.59", "Ga 48 (4 O) 2.72 14.1 22.1 22.2 22.9 0.11", "O 96 (In3) 2.85 4.78 6.09 5.64 6.37 0.31", "O 150 (In3) 2.97 5.08 4.86 4.35 5.23 0.43", "O 102 (In4) 3.10 5.68 5.58 5.12 5.92 0.08", "O 164 (In4) 3.17 -1.92 -2.21 -2.12 -2.30 0.52", "O 112 (In3Zn) 3.19 2.24 -2.41 -2.23 -2.56 0.51", "O 165 (In2Zn2) 3.27 2.14 1.30 1.20 1.36 0.11", "O 87 (In2Ga) 3.28 4.02 2.92 2.69 3.10 0.57", "O 127 (In4) 3.41 2.75 -1.73 -1.68 1.79 0.98", "In 7 (5 O, was 6 O) 3.54 -204 -169 -169 -177 0.36", "O 81 (In2GaZn) 3.64 -1.98 -3.05 -2.87 -3.26 0.76", "In 5 (6 O) 3.70 -212 -162 -160 -169 0.71", "In 32 (5 O) 3.84 219 140 138 147 0.11", "In 6 (5 O) 3.88 -198 259 256 272 0.66", "Ga 44 (4 O) 3.97 -17.5 18.9 19.1 19.6 0.90"]}, "run_times": ["r²SCAN ground state, with core levels and field gradients, in VASP, 2 runs (167 to 168 atoms): 531 to 591 s each on 16 vCPUs (AMD EPYC, Intel Xeon).", "LAK ground state, with core levels and field gradients, in VASP (167 atoms): 976 s on 16 vCPUs (Intel Xeon).", "HSE06 ground state, with core levels and field gradients, in VASP (167 atoms): 2,665 s on 16 vCPUs (AMD EPYC)."]}